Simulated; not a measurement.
{"formula": "Sr2Zn2O2TeS", "space_group": "P3m1", "property": "lattice thermal conductivity", "of": {"temperature_K": 300}, "method": {"name": "the phonons' Boltzmann equation with three-phonon, four-phonon and isotope scattering, and wave-like tunnelling between branches, on forces from r²SCAN", "program": "The DFT code, phono3py 4.13 and FourPhonon 1.3, with our own scripts for the force constants", "known_error": "In our test of r²SCAN near 300 K on 44 crystals that are bonded in three dimensions, it lay typically 13% above single crystals' measured values and 50% above polycrystals', and one in ten was off by a factor of 2."}, "notes": ["Te and S are ordered here on sites with like surroundings, over which a real sample may mix them at random. The conductivity is the ordered model's. Scattering by disorder is left out, so the disordered alloy's may be several times lower, above all where it mixes unlike masses.", "The conductivity is a mean over directions, for the perfect lattice as it is at 0 K, whether or not that survives to this temperature.", "The force constants were fitted to the forces in 170 randomly displaced supercells, with Born charges found by perturbation theory with r²SCAN.", "The strongest bonds set the cubic forces' share, which says little of a loosely held atom.", "The carriers' medians are weighted by the heat that each mode carries, and that of the free path needn't be the product of the other two. These medians follow whichever modes still carry the heat, so more scattering can raise them.", "The carriers' speed along a direction is only its part that way, and the figures that name no direction are of the mean.", "Branches are counted from the lowest at each wavevector.", "The phonons' mesh has 1,445 wavevectors, and a listed mode's share of the heat is that of all its equivalent wavevectors together. The modes nearest Γ also stand for the longer waves that the mesh misses, so their shares, and those of the lowest frequencies, depend on the mesh.", "Tunnelling between branches is in the conductivity, and is left out of the shares of the heat and of the medians.", "An element's sites are numbered in the order in which the structure lists them.", "Wavevectors q are in the reciprocal axes of the conventional cell.", "The values leave out spin–orbit coupling.", "The remaining notes are on the crystal's structure and ground state.", "The gap of an oxide of Zn, Cd, In or tetravalent Sn in r²SCAN is often half the real one.", "With spin–orbit coupling a gap in r²SCAN is usually too narrow, so it needn't be nearer the real one than the gap without."], "structure": {"cell": {"a": 4.063, "c": 11.906}, "sites": [["Sr", "1a", 0, 0, 0], ["Sr", "1b", "1/3", "2/3", 0.4688], ["Zn", "1c", "2/3", "1/3", 0.2556], ["Zn", "1c", "2/3", "1/3", 0.7865], ["O", "1c", "2/3", "1/3", 0.4139], ["O", "1c", "2/3", "1/3", 0.9453], ["Te", "1a", 0, 0, 0.6895], ["S", "1b", "1/3", "2/3", 0.1912]], "relaxed_in": "r²SCAN", "starting_structure": "a calculated one from the Open Quantum Materials Database"}, "values": {"conductivity_W_per_m_K": 3.4, "conductivity_by_axis_W_per_m_K": {"a": 4.0, "b": 4.0, "c": 2.0}, "isotopically_pure_conductivity_W_per_m_K": 3.4, "conductivity_in_100_nm_grains_W_per_m_K": 2.4, "conductivity_by_axis_within_one_100_nm_grain_W_per_m_K": {"a": 3.0, "b": 3.0, "c": 1.2}, "frequency_below_which_heat_is_carried_in_100_nm_grains_cm-1": {"50%": 64, "90%": 156}, "percent_of_heat_by_the_lowest_three_branches_in_100_nm_grains": 51, "lattice_thermal_diffusivity_mm2_per_s": 1.9, "isochoric_heat_capacity_MJ_per_m3_K": 1.76, "heat_carriers": {"median_free_path_nm": 21, "median_speed_km_per_s": 2.1, "median_lifetime_ps": 11, "percent_of_heat_capacity_that_carries_half_the_heat": 1.7}, "heat_carriers_along_the_best_direction": {"median_speed_km_per_s": 1.5, "median_lifetime_ps": 9.1, "percent_of_heat_capacity_that_carries_half_the_heat": 1.6}, "heat_carriers_along_the_worst_direction": {"median_speed_km_per_s": 1.9, "median_lifetime_ps": 22, "percent_of_heat_capacity_that_carries_half_the_heat": 0.19}, "frequency_below_which_heat_is_carried_cm-1": {"50%": 50, "90%": 134}, "percent_of_heat_by_frequency_cm-1": {"0 to 25": 16, "25 to 50": 34, "50 to 75": 19, "75 to 100": 11, "100 to 125": 7, "125 to 150": 4, "150 to 175": 2, "175 to 200": 0, "200 to 225": 1, "over 225": 5}, "percent_of_heat_by_branch": {"1": 20, "2": 20, "3": 23, "4": 4, "5": 6, "6": 4, "7 to 24": 23}, "modes_that_carry_the_most_heat": [{"branch": 3, "at": "q = (1/17, 0, 0)", "equivalent_wavevectors": 6, "frequency_cm-1": 26, "speed_km_per_s": 4.6, "lifetime_ps": 58, "percent_of_heat": 6.7}, {"branch": 1, "at": "q = (1/17, 0, 0)", "equivalent_wavevectors": 6, "frequency_cm-1": 14, "speed_km_per_s": 2.4, "lifetime_ps": 110, "percent_of_heat": 3.5}, {"branch": 3, "at": "q = (0, 0, 1/5)", "equivalent_wavevectors": 2, "frequency_cm-1": 23, "speed_km_per_s": 4.0, "lifetime_ps": 75, "percent_of_heat": 2.5}, {"branch": 2, "at": "q = (1/17, 0, 1/5)", "equivalent_wavevectors": 6, "frequency_cm-1": 19, "speed_km_per_s": 2.5, "lifetime_ps": 70, "percent_of_heat": 2.1}, {"branch": 3, "at": "q = (1/17, 0, 1/5)", "equivalent_wavevectors": 6, "frequency_cm-1": 35, "speed_km_per_s": 4.3, "lifetime_ps": 22, "percent_of_heat": 2.0}, {"branch": 2, "at": "q = (1/17, 0, 0)", "equivalent_wavevectors": 6, "frequency_cm-1": 14, "speed_km_per_s": 2.5, "lifetime_ps": 53, "percent_of_heat": 1.9}, {"branch": 3, "at": "q = (0, 1/17, 1/5)", "equivalent_wavevectors": 6, "frequency_cm-1": 34, "speed_km_per_s": 4.1, "lifetime_ps": 21, "percent_of_heat": 1.8}, {"branch": 3, "at": "q = (1/17, 1/17, 0)", "equivalent_wavevectors": 6, "frequency_cm-1": 44, "speed_km_per_s": 4.1, "lifetime_ps": 24, "percent_of_heat": 1.7}], "heat_capacity_weighted_anharmonic_linewidth_percent_of_frequency": 2.2, "cubic_forces_at_classical_thermal_displacements_percent_of_harmonic": 22, "four_phonon_percent_of_heat_carrying_phonons_scattering": 10, "tunnelling_percent_of_conductivity": 3}, "ground_state": {"method": "r²SCAN", "program": "dft", "energy_above_hull_meV_per_atom": 26, "magnetic_order": "none"}, "notes_on_the_results": {"notes": ["The conductivity would be 12% higher without four-phonon scattering, and 4% lower in the relaxation-time approximation.", "Our own correction for the longest sound waves, which phono3py's mesh samples poorly, gives 10% of the conductivity.", "The grains' walls are taken to scatter every phonon. The conductivity in grains includes 0.10 W/(m K) of tunnelling, which was calculated again with the walls' scattering added to the modes' widths. The values by axis within one grain include tunnelling.", "By the fitted force constants, the lowest optical mode at Γ is 52 cm⁻¹, moving the atoms mostly perpendicular to c, with 35% of its kinetic energy on Zn (21% on Zn1 and 13% on Zn2), 30% on Sr (25% on Sr2) and 23% on Te; and the lowest mode of the waves that double the cell, at A, is 31 cm⁻¹, moving the atoms mostly perpendicular to c, with 44% of its kinetic energy on Te, 26% on Sr (25% on Sr1) and 25% on Zn (24% on Zn2). Under 40 cm⁻¹ the fit can be off by tens of cm⁻¹, and can hide a weak instability. A mode can be low because its atoms are heavy, so these shares needn't show which atom is held most loosely.", "A separate calculation of its harmonic spectrum, by frozen waves, found no imaginary mode at its own wavevectors."]}, "run_times": {"this_property": ["Drawing of randomly displaced supercells: 2 s on 4 vCPUs (AMD EPYC).", "r²SCAN single point, 90 runs: from 7 s (40 atoms, 8 k-points) to 22 s (40 atoms, 24 k-points) on 16 vCPUs, summing to 16 min.", "r²SCAN single point, 84 runs: from 12 s (24 atoms, 16 k-points) to 33 s (32 atoms, 12 k-points) on 4 vCPUs (AMD EPYC), summing to 31 min.", "r²SCAN DFPT permittivity and Born charges with their ground state (8 atoms, 144 k-points, 576-point k-mesh for the density and further k-points of its own for the field's response): 41 s on 16 vCPUs (AMD EPYC).", "phono3py and FourPhonon, phonon Boltzmann transport with three-phonon scattering and randomly sampled four-phonon processes, after a fit of force constants to given forces (8 atoms, 1,445 three-phonon q-points): 4.9 min on 16 vCPUs (AMD EPYC).", "Together these used 7.8 vCPU-hours."]}}